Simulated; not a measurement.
{"formula": "Sr2In5Sn", "space_group": "I4mm", "property": "Mössbauer parameters", "of": {"nucleus": "119Sn"}, "method": {"name": "r²SCAN", "program": "dft", "known_error": "In our tests its isomer shifts missed 27 measured ones by 0.12 mm/s on average, and its splittings were typically a quarter off, and too large for tin(II)."}, "notes": ["The parameters are for atoms at rest. Velocities are for the γ ray of 23.87 keV. The splitting has the sign of eQVzz, for the excited level's tabulated quadrupole moment Q of −132 mb (Stone, IAEA, INDC(NDS)-0833, 2021).", "The isomer shift is against CaSnO₃ or SnO₂, from the density at the nucleus by a straight line that is fitted to the measured shifts of 27 sites. How well it ranks similar crystals hasn't been tested.", "Spin–orbit coupling is left out, which can move the gradients at and beside In and Sn. In our tests it moved some heavy elements' by next to nothing, and Bi's in Bi₂Se₃ by over half."], "values": {"sites": {"Sn": {"isomer_shift_mm_per_s": 2.23, "quadrupole_splitting_mm_per_s": -0.97, "Vzz_1e21_V_per_m2": 11.7, "asymmetry": 0, "Vzz_axis": "along c"}}}, "structure": {"cell": {"a": 6.553, "c": 11.15}, "sites": [["Sr", "4b", 0, 0.5, 0], ["In", "2a", 0, 0, 0.0945], ["In", "8c", 0.2284, 0.2284, 0.7479], ["Sn", "2a", 0, 0, 0.4068]], "relaxed_in": "r²SCAN", "starting_structure": "a calculated one from the Alexandria database"}, "ground_state": {"method": "r²SCAN", "program": "dft", "energy_above_hull_meV_per_atom": 54, "magnetic_order": "none"}, "notes_on_the_results": {"notes": ["By Löwdin's projections, Sn's valence shell holds 1.37 s and 2.73 p electrons, of which the p orbital along the axis of Vzz holds 0.81 electrons, and the two across it 0.96 each on average. These counts move charge from anions to cations, so they compare only between sites with like neighbours, and to about 0.03 electron. In our tests an imbalance of under 0.2 electron followed the gradient poorly. In a few test crystals an s electron was worth about +3.6 mm/s of shift, and a p electron −0.4."]}, "run_times": {"this_property": ["r²SCAN single point with electric field gradients (8 atoms, 2,025 k-points): 28 s on 16 vCPUs (AMD EPYC).", "r²SCAN single point with electric field gradients (8 atoms, 800 k-points): 44 s on 4 vCPUs (AMD EPYC).", "r²SCAN single point (8 atoms, 432 k-points): 38 s on 4 vCPUs (AMD EPYC).", "Together these used 13 vCPU-minutes."]}}